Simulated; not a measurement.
{"material": "ZrPt₃ on AlP(001)", "family": "metallic compounds on III–V and II–VI semiconductors", "design": {"semiconductor": "AlP", "face": "(001)", "contact": "ZrPt3"}, "name": "ZrPt₃ on AlP(001)", "semiconductor": "AlP", "semiconductor_face": "(001)", "contact": "ZrPt3", "contact_structure": "relaxed from COD 1522858", "contact_space_group": "Pm-3m", "spin": "none, so any magnetic order is left out", "terminating_element": null, "segregated_element": null, "method": "Periodic cells of alternating semiconductor and contact, each with two interfaces and its own orientation of the contact, which takes the strain. The learned potential PET-MAD chose each cell's endings and arrangement. Our DFT code then relaxed all but the semiconductor's middle in r²SCAN (PAW, 480 eV). A barrier joins r²SCAN's Fermi level to the bulk's HSE06 band edges through the electrostatic potential in that middle, with spin–orbit coupling in the valence edge. It and the interface energy are means of the cell's two interfaces. The interface energy is against the bulk semiconductor and the strained contact, whose strain energy is the learned potential's, at the chemical potentials given, which are in the middle of any range that is left free, and against the pure element for any added atoms. That with no reservoir has each cell at the potentials that favour it least, of those that the two crystals allow. A relaxation has settled once its forces are under 0.12 eV/Å and the next step promises under 0.03 eV, or once they are under 0.35 eV/Å and two steps have gained under 0.03 eV.", "check_against_measurements": {"summary": "This method failed its comparison with measurements on such contacts. Against 47 published barriers of cleanly laid contacts on III–V crystals, nearly all pure metals and two on an antimony-covered face, it was 0.30 eV off (root mean square), and 0.19 eV too low on average. The difference between two contacts on one crystal was 0.22 eV off, which is worse than the 0.17 eV of predicting none, though the difference between two semiconductors under one metal did beat that. These compounds, the ordered alloys and interface energies are unchecked. So these values are this method's, and aren't known to be a real contact's.", "properties": {}}, "notes": ["every interface is clean and at 0 K; the search lets the outer 3 to 4 Å of each crystal mix, which for a reactive metal can take up most or all of the contact, as that may be only 11 Å thick", "the search is short and can miss the lowest arrangement, and the barriers have no image lowering or band bending", "the k-mesh is shifted to leave out the zone's centre, so states at a band's very edge aren't sampled; a negative barrier means that the Fermi level lies in the band, and its size is rough", "VASP supplied the band edges' small steps from the k-mesh to the true extrema, and the spin–orbit shift"], "caution": "Some of these results are doubtful; see the notes after them.", "electron_barrier_eV": 0.83, "hole_barrier_eV": 1.43, "hse06_band_gap_eV": 2.26, "interface_energy_J_per_m2": 0.64, "interface_energy_with_no_reservoir_J_per_m2": 1.81, "values_are": "means over the cells", "cells_without_a_result": 0, "barrier_standard_error_eV": 0.17, "barrier_standard_error_is": "from the difference between a cell's two interfaces", "chemical_potentials_against_the_elements_eV": {"Al": -0.75, "P": -0.75, "Zr": -2.22, "Pt": -0.74}, "cells": [{"contact_face": "(110)", "contact_strains_percent": [2.0, -3.8], "area_angstrom2": 89.8, "formula": "Al63P54Pt56Zr16", "electron_barrier_eV": 0.89, "hole_barrier_eV": 1.36, "interface_energy_J_per_m2": 0.6, "rough_electron_barriers_at_the_semiconductors_upper_and_lower_faces_from_the_field_in_its_middle_eV": [0.79, 1.0], "k_mesh": [4, 2, 1], "largest_force_eV_per_angstrom": 0.105, "relaxation_settled": true, "thickest_mixed_layer_angstrom": 2.3, "contact_atoms": 72, "contact_atoms_over_3.6_angstrom_from_the_semiconductors": 45, "structure_from_the_learned_potential": {"lattice_angstrom": [[7.738, 0.0, 0.0], [0.0, 11.608, 0.0], [3.693, 3.949, 39.742]], "species": ["Pt", "Pt", "Pt", "Pt", "Pt", "Pt", "Pt", "Pt", "Zr", "Zr", "Zr", "Pt", "Pt", "Pt", "Zr", "Pt", "Al", "Pt", "Pt", "Pt", "Pt", "Pt", "Pt", "Pt", "Al", "Al", "Al", "Al", "Al", "Al", "P", "Pt", "P", "P", "P", "P", "P", "Al", "Al", "Al", "Al", "Al", "Al", "P", "P", "P", "P", "P", "P", "Al", "Al", "Al", "Al", "Al", "Al", "P", "P", "P", "P", "P", "P", "Al", "Al", "Al", "Al", "Al", "Al", "P", "P", "P", "P", "P", "P", "Al", "Al", "Al", "Al", "Al", "Al", "P", "P", "P", "P", "P", "P", "Al", "Al", "Al", "Al", "Al", "Al", "P", "P", "P", "P", "P", "P", "Al", "Al", "Al", "Al", "Al", "Al", "P", "P", "P", "P", "P", "P", "Al", "Al", "Al", "Al", "Al", "Al", "P", "P", "P", "P", "P", "P", "Al", "Al", "Al", "Al", "Al", "Al", "P", "P", "P", "P", "P", "P", "Al", "Al", "Al", "Al", "Al", "Al", "Al", "Al", "Pt", "Pt", "Pt", "Pt", "Pt", "Pt", "Pt", "Pt", "Zr", "Zr", "Zr", "Zr", "Pt", "Pt", "Pt", "Pt", "Pt", "Pt", "Pt", "Pt", "Pt", "Pt", "Pt", "Pt", "Pt", "Pt", "Pt", "Pt", "Zr", "Zr", "Zr", "Zr", "Pt", "Pt", "Pt", "Pt", "Pt", "Pt", "Pt", "Pt", "Pt", "Pt", "Pt", "Pt", "Zr", "Zr", "Zr", "Zr"], "cartesian_positions_angstrom": [[2.108, 2.28, -16.154], [2.101, 5.311, -16.127], [2.1, 11.015, -16.098], [2.098, 8.142, -16.077], [5.988, 5.224, -16.092], [5.98, 2.376, -16.095], [5.997, 8.154, -15.996], [6.0, 11.027, -15.996], [3.932, 3.817, -14.728], [0.282, 3.812, -14.718], [4.037, 9.593, -14.604], [4.05, 0.97, -14.623], [4.12, 6.607, -14.579], [0.174, 0.959, -14.587], [0.21, 9.584, -14.524], [0.088, 6.627, -14.522], [5.967, 2.054, -13.429], [2.173, 8.007, -13.322], [2.164, 11.194, -13.324], [2.075, 5.183, -13.152], [2.085, 2.453, -13.155], [5.951, 4.659, -13.137], [5.916, 8.092, -13.082], [5.926, 11.168, -13.019], [0.288, 7.349, -11.894], [0.319, 0.258, -11.846], [3.873, 3.928, -11.709], [0.254, 3.892, -11.7], [3.904, 0.001, -11.653], [3.913, 7.761, -11.636], [6.696, 9.599, -11.323], [1.289, 9.612, -11.133], [3.899, 1.97, -10.288], [3.596, 9.691, -10.246], [0.053, 1.978, -10.256], [3.9, 5.826, -10.238], [0.04, 5.747, -10.202], [5.628, 9.646, -9.069], [5.828, 1.944, -8.917], [1.979, 1.95, -8.891], [5.821, 5.788, -8.879], [1.974, 5.821, -8.859], [1.758, 9.678, -8.772], [5.819, 11.559, -7.624], [5.816, 7.775, -7.593], [5.827, 3.856, -7.514], [1.968, 3.874, -7.509], [1.906, 0.033, -7.49], [1.907, 7.732, -7.467], [3.885, -0.012, -6.175], [3.89, 3.867, -6.143], [3.883, 7.751, -6.16], [-0.029, 0.001, -6.153], [0.025, 3.868, -6.15], [-0.029, 7.741, -6.14], [3.869, 1.935, -4.788], [3.869, 5.804, -4.788], [3.869, 9.673, -4.788], [0.0, 1.935, -4.788], [0.0, 5.804, -4.788], [0.0, 9.673, -4.788], [5.804, 9.673, -3.42], [5.804, 1.935, -3.42], [5.804, 5.804, -3.42], [1.935, 9.673, -3.42], [1.935, 1.935, -3.42], [1.935, 5.804, -3.42], [5.804, 11.608, -2.052], [5.804, 3.869, -2.052], [5.804, 7.738, -2.052], [1.935, 11.608, -2.052], [1.935, 3.869, -2.052], [1.935, 7.738, -2.052], [0.0, 7.738, -0.684], [0.0, 0.0, -0.684], [0.0, 3.869, -0.684], [3.869, 7.738, -0.684], [3.869, 0.0, -0.684], [3.869, 3.869, -0.684], [0.0, 9.673, 0.684], [0.0, 1.935, 0.684], [0.0, 5.804, 0.684], [3.869, 9.673, 0.684], [3.869, 1.935, 0.684], [3.869, 5.804, 0.684], [1.935, 5.804, 2.052], [1.935, 9.673, 2.052], [1.935, 1.935, 2.052], [5.804, 5.804, 2.052], [5.804, 9.673, 2.052], [5.804, 1.935, 2.052], [1.935, 7.738, 3.42], [1.935, 11.608, 3.42], [1.935, 3.869, 3.42], [5.804, 7.738, 3.42], [5.804, 11.608, 3.42], [5.804, 3.869, 3.42], [3.869, 3.869, 4.788], [3.869, 7.738, 4.788], [3.869, 0.0, 4.788], [7.738, 3.869, 4.788], [7.738, 7.738, 4.788], [7.738, 0.0, 4.788], [3.869, 5.817, 6.169], [3.87, 9.659, 6.169], [3.869, 1.934, 6.144], [7.738, 5.817, 6.17], [7.739, 9.659, 6.169], [7.738, 1.935, 6.144], [5.804, 1.933, 7.498], [1.934, 1.933, 7.498], [5.804, 9.644, 7.541], [1.935, 5.829, 7.541], [1.935, 9.645, 7.54], [5.804, 5.829, 7.541], [5.805, 11.602, 8.856], [1.934, 11.602, 8.856], [5.801, 3.87, 8.856], [1.934, 3.87, 8.856], [5.805, 7.737, 8.993], [1.936, 7.737, 8.993], [3.87, 0.006, 10.204], [7.737, 3.857, 10.204], [0.0, 11.606, 10.208], [3.868, 3.865, 10.208], [0.002, 7.732, 10.386], [3.871, 7.739, 10.386], [-0.001, 1.928, 11.565], [3.869, 1.934, 11.565], [3.87, 9.776, 11.706], [0.0, 5.694, 11.704], [0.001, 9.765, 11.714], [3.87, 5.706, 11.713], [5.803, 1.939, 12.967], [1.934, 1.939, 12.965], [1.94, 10.344, 13.081], [5.801, 10.345, 13.082], [5.809, 5.134, 13.082], [1.931, 5.134, 13.081], [3.871, 7.708, 14.074], [0.0, 7.764, 14.073], [1.934, 0.459, 14.933], [5.804, 0.458, 14.934], [1.933, 3.41, 14.936], [5.803, 3.411, 14.937], [5.796, 9.086, 15.125], [1.941, 9.086, 15.125], [5.81, 6.389, 15.127], [1.926, 6.391, 15.124], [7.74, 10.679, 16.338], [3.867, 4.797, 16.338], [3.867, 10.688, 16.342], [7.74, 4.788, 16.347], [0.002, 1.931, 16.444], [3.872, 1.932, 16.445], [3.87, 7.736, 16.655], [7.738, 7.739, 16.655], [5.804, 0.468, 17.859], [1.935, 0.471, 17.859], [5.802, 3.393, 17.859], [1.937, 3.391, 17.86], [5.803, 9.238, 17.963], [1.936, 9.232, 17.965], [1.935, 6.239, 17.96], [5.804, 6.234, 17.962], [3.867, 10.674, 19.341], [3.867, 4.798, 19.338], [7.741, 10.674, 19.34], [7.742, 4.797, 19.338], [3.879, 7.736, 19.374], [3.876, 1.929, 19.289], [7.728, 7.738, 19.371], [7.732, 1.932, 19.28], [5.805, 9.227, 20.794], [5.805, 3.359, 20.784], [1.932, 9.204, 20.79], [1.934, 3.356, 20.786], [5.806, 6.25, 20.787], [5.807, 0.5, 20.789], [1.934, 6.263, 20.786], [1.932, 0.505, 20.786], [3.877, 7.738, 22.217], [3.856, 1.927, 22.265], [7.731, 7.739, 22.216], [7.757, 1.928, 22.263], [3.846, 4.81, 22.224], [3.837, 10.666, 22.229], [7.765, 4.807, 22.235], [7.772, 10.663, 22.251]]}, "structure_relaxed_in_r2scan": {"lattice_angstrom": [[7.738, 0.0, 0.0], [0.0, 11.608, 0.0], [3.688, 3.95, 39.771]], "species": ["Pt", "Pt", "Pt", "Pt", "Pt", "Pt", "Pt", "Pt", "Zr", "Zr", "Zr", "Pt", "Pt", "Pt", "Zr", "Pt", "Al", "Pt", "Pt", "Pt", "Pt", "Pt", "Pt", "Pt", "Al", "Al", "Al", "Al", "Al", "Al", "P", "Pt", "P", "P", "P", "P", "P", "Al", "Al", "Al", "Al", "Al", "Al", "P", "P", "P", "P", "P", "P", "Al", "Al", "Al", "Al", "Al", "Al", "P", "P", "P", "P", "P", "P", "Al", "Al", "Al", "Al", "Al", "Al", "P", "P", "P", "P", "P", "P", "Al", "Al", "Al", "Al", "Al", "Al", "P", "P", "P", "P", "P", "P", "Al", "Al", "Al", "Al", "Al", "Al", "P", "P", "P", "P", "P", "P", "Al", "Al", "Al", "Al", "Al", "Al", "P", "P", "P", "P", "P", "P", "Al", "Al", "Al", "Al", "Al", "Al", "P", "P", "P", "P", "P", "P", "Al", "Al", "Al", "Al", "Al", "Al", "P", "P", "P", "P", "P", "P", "Al", "Al", "Al", "Al", "Al", "Al", "Al", "Al", "Pt", "Pt", "Pt", "Pt", "Pt", "Pt", "Pt", "Pt", "Zr", "Zr", "Zr", "Zr", "Pt", "Pt", "Pt", "Pt", "Pt", "Pt", "Pt", "Pt", "Pt", "Pt", "Pt", "Pt", "Pt", "Pt", "Pt", "Pt", "Zr", "Zr", "Zr", "Zr", "Pt", "Pt", "Pt", "Pt", "Pt", "Pt", "Pt", "Pt", "Pt", "Pt", "Pt", "Pt", "Zr", "Zr", "Zr", "Zr"], "cartesian_positions_angstrom": [[2.115, 2.293, -16.156], [2.106, 5.287, -16.139], [2.099, 11.013, -16.107], [2.096, 8.153, -16.088], [5.992, 5.237, -16.112], [5.99, 2.364, -16.112], [6.006, 8.158, -16.022], [6.003, 11.016, -16.061], [3.933, 3.814, -14.71], [0.287, 3.807, -14.701], [4.045, 9.589, -14.61], [4.075, 0.954, -14.647], [4.128, 6.608, -14.593], [0.159, 0.942, -14.614], [0.206, 9.59, -14.509], [0.093, 6.623, -14.559], [5.968, 2.074, -13.444], [2.178, 8.016, -13.323], [2.18, 11.185, -13.333], [2.075, 5.203, -13.18], [2.073, 2.439, -13.158], [5.954, 4.701, -13.157], [5.915, 8.084, -13.045], [5.902, 11.186, -12.967], [0.303, 7.31, -11.915], [0.341, 0.289, -11.873], [3.833, 3.947, -11.71], [0.301, 3.898, -11.707], [3.854, -0.032, -11.609], [3.882, 7.772, -11.612], [6.641, 9.603, -11.312], [1.22, 9.61, -11.162], [3.904, 1.972, -10.297], [3.599, 9.675, -10.208], [0.04, 1.986, -10.265], [3.903, 5.826, -10.225], [0.034, 5.743, -10.202], [5.626, 9.649, -9.047], [5.822, 1.95, -8.917], [1.976, 1.95, -8.904], [5.819, 5.785, -8.874], [1.972, 5.814, -8.86], [1.742, 9.674, -8.783], [5.822, 11.563, -7.618], [5.822, 7.774, -7.584], [5.824, 3.857, -7.506], [1.96, 3.868, -7.511], [1.912, 0.031, -7.502], [1.91, 7.73, -7.474], [3.885, -0.011, -6.184], [3.887, 3.867, -6.15], [3.884, 7.75, -6.169], [-0.022, 0.004, -6.161], [0.02, 3.867, -6.155], [-0.022, 7.738, -6.145], [3.869, 1.935, -4.788], [3.869, 5.804, -4.788], [3.869, 9.673, -4.788], [0.0, 1.935, -4.788], [0.0, 5.804, -4.788], [0.0, 9.673, -4.788], [5.804, 9.673, -3.42], [5.804, 1.935, -3.42], [5.804, 5.804, -3.42], [1.935, 9.673, -3.42], [1.935, 1.935, -3.42], [1.935, 5.804, -3.42], [5.804, 11.608, -2.052], [5.804, 3.869, -2.052], [5.804, 7.738, -2.052], [1.935, 11.608, -2.052], [1.935, 3.869, -2.052], [1.935, 7.738, -2.052], [0.0, 7.738, -0.684], [0.0, 0.0, -0.684], [0.0, 3.869, -0.684], [3.869, 7.738, -0.684], [3.869, 0.0, -0.684], [3.869, 3.869, -0.684], [0.0, 9.673, 0.684], [0.0, 1.935, 0.684], [0.0, 5.804, 0.684], [3.869, 9.673, 0.684], [3.869, 1.935, 0.684], [3.869, 5.804, 0.684], [1.935, 5.804, 2.052], [1.935, 9.673, 2.052], [1.935, 1.935, 2.052], [5.804, 5.804, 2.052], [5.804, 9.673, 2.052], [5.804, 1.935, 2.052], [1.935, 7.738, 3.42], [1.935, 11.608, 3.42], [1.935, 3.869, 3.42], [5.804, 7.738, 3.42], [5.804, 11.608, 3.42], [5.804, 3.869, 3.42], [3.869, 3.869, 4.788], [3.869, 7.738, 4.788], [3.869, 0.0, 4.788], [7.738, 3.869, 4.788], [7.738, 7.738, 4.788], [7.738, 0.0, 4.788], [3.869, 5.817, 6.168], [3.87, 9.66, 6.168], [3.869, 1.934, 6.141], [7.739, 5.817, 6.168], [7.739, 9.66, 6.168], [7.739, 1.935, 6.141], [5.804, 1.933, 7.497], [1.935, 1.933, 7.497], [5.804, 9.641, 7.544], [1.935, 5.833, 7.544], [1.935, 9.641, 7.544], [5.804, 5.833, 7.544], [5.805, 11.604, 8.851], [1.934, 11.604, 8.851], [5.803, 3.87, 8.851], [1.936, 3.87, 8.851], [5.804, 7.737, 8.992], [1.935, 7.737, 8.992], [3.87, 0.014, 10.2], [7.739, 3.85, 10.199], [0.0, 11.618, 10.202], [3.87, 3.854, 10.202], [0.001, 7.734, 10.386], [3.87, 7.738, 10.386], [0.0, 1.931, 11.569], [3.87, 1.934, 11.57], [3.87, 9.777, 11.702], [0.001, 5.695, 11.702], [0.001, 9.77, 11.707], [3.87, 5.702, 11.707], [5.804, 1.931, 12.969], [1.935, 1.932, 12.968], [1.938, 10.338, 13.063], [5.802, 10.339, 13.064], [5.808, 5.135, 13.063], [1.933, 5.135, 13.063], [3.869, 7.711, 14.084], [0.001, 7.761, 14.082], [1.933, 0.432, 14.951], [5.806, 0.431, 14.951], [1.934, 3.432, 14.949], [5.806, 3.432, 14.95], [5.799, 9.088, 15.109], [1.94, 9.088, 15.11], [5.811, 6.385, 15.109], [1.928, 6.385, 15.109], [7.739, 10.672, 16.391], [3.869, 4.798, 16.382], [3.87, 10.679, 16.388], [7.74, 4.793, 16.392], [0.001, 1.931, 16.493], [3.87, 1.932, 16.493], [3.87, 7.736, 16.66], [7.739, 7.737, 16.66], [5.804, 0.452, 17.873], [1.936, 0.451, 17.873], [5.802, 3.412, 17.872], [1.937, 3.411, 17.87], [5.803, 9.221, 17.972], [1.937, 9.219, 17.972], [1.935, 6.256, 17.972], [5.804, 6.253, 17.968], [3.869, 10.66, 19.358], [3.868, 4.813, 19.348], [7.741, 10.66, 19.354], [7.741, 4.812, 19.348], [3.875, 7.738, 19.388], [3.873, 1.93, 19.291], [7.734, 7.74, 19.384], [7.736, 1.931, 19.28], [5.808, 9.213, 20.809], [5.807, 3.359, 20.791], [1.932, 9.202, 20.809], [1.934, 3.356, 20.786], [5.807, 6.263, 20.8], [5.809, 0.501, 20.795], [1.933, 6.27, 20.811], [1.932, 0.505, 20.794], [3.871, 7.733, 22.239], [3.859, 1.926, 22.273], [7.738, 7.737, 22.241], [7.75, 1.926, 22.27], [3.858, 4.814, 22.237], [3.849, 10.658, 22.245], [7.753, 4.81, 22.254], [7.76, 10.658, 22.279]]}}, {"contact_face": "(100)", "contact_strains_percent": [-3.8, -3.8], "area_angstrom2": 59.9, "formula": "Al38P32Pt44Zr12", "electron_barrier_eV": 0.62, "hole_barrier_eV": 1.64, "interface_energy_J_per_m2": 0.35, "rough_electron_barriers_at_the_semiconductors_upper_and_lower_faces_from_the_field_in_its_middle_eV": [0.14, 1.1], "k_mesh": [4, 4, 1], "largest_force_eV_per_angstrom": 0.036, "relaxation_settled": true, "thickest_mixed_layer_angstrom": 0.0, "contact_atoms": 56, "contact_atoms_over_3.6_angstrom_from_the_semiconductors": 40, "structure_from_the_learned_potential": {"lattice_angstrom": [[7.738, 0.0, 0.0], [0.0, 7.738, 0.0], [3.857, 0.003, 38.299]], "species": ["Pt", "Pt", "Pt", "Pt", "Zr", "Zr", "Zr", "Zr", "Pt", "Pt", "Pt", "Pt", "Pt", "Pt", "Pt", "Pt", "Al", "Al", "Al", "Al", "P", "P", "P", "P", "Al", "Al", "Al", "Al", "P", "P", "P", "P", "Al", "Al", "Al", "Al", "P", "P", "P", "P", "Al", "Al", "Al", "Al", "P", "P", "P", "P", "Al", "Al", "Al", "Al", "P", "P", "P", "P", "Al", "Al", "Al", "Al", "P", "P", "P", "P", "Al", "Al", "Al", "Al", "P", "P", "P", "P", "Al", "Al", "Al", "Al", "P", "P", "P", "P", "Al", "Al", "Al", "Al", "Al", "Al", "Pt", "Pt", "Pt", "Pt", "Pt", "Pt", "Pt", "Pt", "Pt", "Pt", "Pt", "Pt", "Zr", "Zr", "Zr", "Zr", "Pt", "Pt", "Pt", "Pt", "Pt", "Pt", "Pt", "Pt", "Pt", "Pt", "Pt", "Pt", "Zr", "Zr", "Zr", "Zr", "Pt", "Pt", "Pt", "Pt", "Pt", "Pt", "Pt", "Pt"], "cartesian_positions_angstrom": [[3.87, 7.738, -15.577], [3.87, 3.868, -15.577], [0.001, 7.738, -15.577], [0.001, 3.868, -15.577], [1.935, 1.933, -15.388], [1.935, 5.803, -15.387], [5.805, 1.933, -15.388], [5.804, 5.803, -15.388], [3.869, 1.934, -13.425], [-0.0, 1.934, -13.425], [-0.0, 5.804, -13.425], [3.869, 5.804, -13.424], [1.934, 7.737, -13.361], [1.934, 3.868, -13.361], [5.803, 3.868, -13.361], [5.803, 7.737, -13.361], [3.87, 3.87, -11.719], [3.87, 7.74, -11.719], [0.001, 7.739, -11.719], [0.001, 3.87, -11.719], [3.869, 5.805, -10.277], [0.0, 1.935, -10.276], [0.0, 5.805, -10.277], [3.869, 1.936, -10.277], [1.935, 5.805, -8.905], [5.804, 5.806, -8.905], [1.935, 1.936, -8.904], [5.804, 1.936, -8.905], [5.805, 3.871, -7.532], [5.805, 0.001, -7.531], [1.935, 3.871, -7.531], [1.935, 7.74, -7.531], [3.87, 3.87, -6.16], [3.87, 0.0, -6.16], [0.0, 3.87, -6.16], [0.0, 0.0, -6.16], [3.869, 5.804, -4.788], [3.869, 1.935, -4.788], [0.0, 5.804, -4.788], [0.0, 1.935, -4.788], [5.804, 1.935, -3.42], [5.804, 5.804, -3.42], [1.935, 1.935, -3.42], [1.935, 5.804, -3.42], [5.804, 3.869, -2.052], [5.804, 0.0, -2.052], [1.935, 3.869, -2.052], [1.935, 0.0, -2.052], [0.0, 0.0, -0.684], [0.0, 3.869, -0.684], [3.869, 0.0, -0.684], [3.869, 3.869, -0.684], [0.0, 1.935, 0.684], [0.0, 5.804, 0.684], [3.869, 1.935, 0.684], [3.869, 5.804, 0.684], [1.935, 5.804, 2.052], [1.935, 1.935, 2.052], [5.804, 5.804, 2.052], [5.804, 1.935, 2.052], [1.935, 0.0, 3.42], [1.935, 3.869, 3.42], [5.804, 0.0, 3.42], [5.804, 3.869, 3.42], [3.869, 3.869, 4.788], [3.869, 0.0, 4.788], [7.738, 3.869, 4.788], [7.738, 0.0, 4.788], [3.852, 5.804, 6.172], [3.852, 1.934, 6.172], [7.754, 5.803, 6.173], [7.754, 1.934, 6.173], [5.803, 1.933, 7.475], [5.803, 5.803, 7.475], [1.933, 1.933, 7.566], [1.933, 5.802, 7.566], [1.933, 7.736, 8.899], [1.933, 3.867, 8.899], [5.804, 7.736, 8.982], [5.804, 3.867, 8.982], [0.215, 0.003, 10.575], [0.215, 3.872, 10.575], [3.639, 3.871, 10.584], [3.639, 7.74, 10.584], [5.793, 1.936, 10.672], [5.793, 5.805, 10.672], [0.002, 5.806, 12.156], [0.002, 1.937, 12.156], [3.843, 5.805, 12.161], [3.843, 1.936, 12.161], [5.792, 3.87, 12.47], [5.792, 0.001, 12.47], [1.922, 3.87, 12.48], [1.922, 7.739, 12.48], [7.721, 3.872, 14.519], [3.862, 3.872, 14.519], [7.721, 0.002, 14.519], [3.862, 0.003, 14.519], [1.923, 1.936, 14.445], [1.923, 5.805, 14.445], [5.792, 5.805, 14.443], [5.792, 1.936, 14.443], [3.859, 5.807, 16.558], [3.859, 1.938, 16.558], [7.726, 5.807, 16.558], [7.726, 1.938, 16.558], [1.924, 0.001, 16.564], [1.924, 3.87, 16.564], [5.793, 0.001, 16.569], [5.793, 3.87, 16.569], [3.858, 0.003, 18.631], [3.858, 3.872, 18.631], [7.728, 0.003, 18.632], [7.728, 3.872, 18.632], [1.923, 5.806, 18.651], [1.923, 1.936, 18.651], [5.792, 5.806, 18.654], [5.792, 1.936, 18.654], [3.858, 5.807, 20.705], [3.858, 1.938, 20.705], [7.728, 5.807, 20.706], [7.728, 1.938, 20.706], [1.925, 0.002, 20.703], [1.925, 3.871, 20.703], [5.794, 0.002, 20.703], [5.794, 3.871, 20.703]]}, "structure_relaxed_in_r2scan": {"lattice_angstrom": [[7.738, 0.0, 0.0], [0.0, 7.738, 0.0], [3.858, 0.004, 38.306]], "species": ["Pt", "Pt", "Pt", "Pt", "Zr", "Zr", "Zr", "Zr", "Pt", "Pt", "Pt", "Pt", "Pt", "Pt", "Pt", "Pt", "Al", "Al", "Al", "Al", "P", "P", "P", "P", "Al", "Al", "Al", "Al", "P", "P", "P", "P", "Al", "Al", "Al", "Al", "P", "P", "P", "P", "Al", "Al", "Al", "Al", "P", "P", "P", "P", "Al", "Al", "Al", "Al", "P", "P", "P", "P", "Al", "Al", "Al", "Al", "P", "P", "P", "P", "Al", "Al", "Al", "Al", "P", "P", "P", "P", "Al", "Al", "Al", "Al", "P", "P", "P", "P", "Al", "Al", "Al", "Al", "Al", "Al", "Pt", "Pt", "Pt", "Pt", "Pt", "Pt", "Pt", "Pt", "Pt", "Pt", "Pt", "Pt", "Zr", "Zr", "Zr", "Zr", "Pt", "Pt", "Pt", "Pt", "Pt", "Pt", "Pt", "Pt", "Pt", "Pt", "Pt", "Pt", "Zr", "Zr", "Zr", "Zr", "Pt", "Pt", "Pt", "Pt", "Pt", "Pt", "Pt", "Pt"], "cartesian_positions_angstrom": [[3.87, 7.736, -15.544], [3.87, 3.867, -15.544], [0.0, 7.736, -15.544], [0.0, 3.867, -15.544], [1.935, 1.933, -15.34], [1.935, 5.802, -15.34], [5.804, 1.933, -15.34], [5.804, 5.802, -15.34], [3.869, 1.933, -13.411], [0.001, 1.933, -13.411], [0.001, 5.802, -13.41], [3.869, 5.802, -13.41], [1.935, 7.737, -13.338], [1.935, 3.868, -13.338], [5.805, 3.868, -13.338], [5.805, 7.737, -13.338], [3.87, 3.868, -11.711], [3.87, 7.737, -11.711], [0.001, 7.737, -11.711], [0.001, 3.868, -11.711], [3.87, 5.802, -10.284], [0.0, 1.933, -10.284], [0.0, 5.802, -10.284], [3.87, 1.933, -10.284], [1.935, 5.803, -8.926], [5.804, 5.803, -8.926], [1.935, 1.934, -8.926], [5.804, 1.934, -8.926], [5.804, 3.869, -7.543], [5.804, -0.001, -7.543], [1.935, 3.869, -7.543], [1.935, 7.738, -7.543], [3.87, 3.869, -6.176], [3.87, -0.0, -6.176], [0.0, 3.869, -6.176], [0.0, -0.0, -6.176], [3.869, 5.804, -4.788], [3.869, 1.935, -4.788], [0.0, 5.804, -4.788], [0.0, 1.935, -4.788], [5.804, 1.935, -3.42], [5.804, 5.804, -3.42], [1.935, 1.935, -3.42], [1.935, 5.804, -3.42], [5.804, 3.869, -2.052], [5.804, 0.0, -2.052], [1.935, 3.869, -2.052], [1.935, 0.0, -2.052], [0.0, 0.0, -0.684], [0.0, 3.869, -0.684], [3.869, 0.0, -0.684], [3.869, 3.869, -0.684], [0.0, 1.935, 0.684], [0.0, 5.804, 0.684], [3.869, 1.935, 0.684], [3.869, 5.804, 0.684], [1.935, 5.804, 2.052], [1.935, 1.935, 2.052], [5.804, 5.804, 2.052], [5.804, 1.935, 2.052], [1.935, 0.0, 3.42], [1.935, 3.869, 3.42], [5.804, 0.0, 3.42], [5.804, 3.869, 3.42], [3.869, 3.869, 4.788], [3.869, 0.0, 4.788], [7.738, 3.869, 4.788], [7.738, 0.0, 4.788], [3.852, 5.804, 6.167], [3.852, 1.935, 6.167], [7.753, 5.804, 6.166], [7.753, 1.935, 6.166], [5.802, 1.935, 7.468], [5.802, 5.804, 7.468], [1.933, 1.935, 7.566], [1.933, 5.804, 7.566], [1.93, 7.739, 8.891], [1.93, 3.87, 8.891], [5.802, 7.74, 8.982], [5.802, 3.87, 8.982], [0.245, 0.002, 10.588], [0.245, 3.871, 10.588], [3.609, 3.871, 10.592], [3.609, 7.74, 10.592], [5.794, 1.937, 10.71], [5.794, 5.806, 10.71], [0.011, 5.806, 12.163], [0.011, 1.936, 12.163], [3.84, 5.806, 12.165], [3.84, 1.937, 12.165], [5.794, 3.871, 12.484], [5.794, 0.002, 12.484], [1.925, 3.871, 12.479], [1.925, 7.74, 12.479], [7.72, 3.872, 14.498], [3.867, 3.872, 14.497], [7.72, 0.002, 14.498], [3.867, 0.002, 14.497], [1.924, 1.937, 14.452], [1.924, 5.806, 14.452], [5.794, 5.806, 14.472], [5.794, 1.937, 14.472], [3.858, 5.806, 16.546], [3.858, 1.937, 16.546], [7.728, 5.806, 16.547], [7.728, 1.937, 16.547], [1.924, 0.002, 16.572], [1.924, 3.872, 16.572], [5.793, 0.002, 16.572], [5.793, 3.872, 16.572], [3.858, 0.002, 18.642], [3.858, 3.872, 18.642], [7.728, 0.002, 18.642], [7.728, 3.872, 18.642], [1.924, 5.806, 18.698], [1.924, 1.937, 18.698], [5.793, 5.806, 18.699], [5.793, 1.937, 18.699], [3.858, 5.806, 20.726], [3.858, 1.937, 20.726], [7.728, 5.806, 20.726], [7.728, 1.937, 20.726], [1.924, 0.002, 20.734], [1.924, 3.872, 20.734], [5.793, 0.002, 20.734], [5.793, 3.872, 20.734]]}}, {"contact_face": "(110)", "contact_strains_percent": [2.0, -3.8], "area_angstrom2": 89.8, "formula": "Al55P48Pt56Zr16", "electron_barrier_eV": 0.98, "hole_barrier_eV": 1.27, "interface_energy_J_per_m2": 0.95, "rough_electron_barriers_at_the_semiconductors_upper_and_lower_faces_from_the_field_in_its_middle_eV": [1.12, 0.85], "k_mesh": [6, 2, 1], "largest_force_eV_per_angstrom": 0.047, "relaxation_settled": true, "thickest_mixed_layer_angstrom": 0.0, "contact_atoms": 72, "contact_atoms_over_3.6_angstrom_from_the_semiconductors": 43, "structure_from_the_learned_potential": {"lattice_angstrom": [[3.869, 3.869, 0.0], [-11.608, 11.608, 0.0], [3.874, -3.872, 36.459]], "species": ["Pt", "Pt", "Pt", "Pt", "Pt", "Pt", "Pt", "Pt", "Zr", "Pt", "Pt", "Pt", "Pt", "Zr", "Zr", "Zr", "Pt", "Pt", "Pt", "Pt", "Pt", "Pt", "Pt", "Pt", "Al", "Al", "Al", "Al", "Al", "Al", "Al", "P", "P", "P", "P", "P", "P", "Al", "Al", "Al", "Al", "Al", "Al", "P", "P", "P", "P", "P", "P", "Al", "Al", "Al", "Al", "Al", "Al", "P", "P", "P", "P", "P", "P", "Al", "Al", "Al", "Al", "Al", "Al", "P", "P", "P", "P", "P", "P", "Al", "Al", "Al", "Al", "Al", "Al", "P", "P", "P", "P", "P", "P", "Al", "Al", "Al", "Al", "Al", "Al", "P", "P", "P", "P", "P", "P", "Al", "Al", "Al", "Al", "Al", "Al", "P", "P", "P", "P", "P", "P", "Al", "Al", "Al", "Al", "Al", "Al", "P", "P", "P", "P", "P", "P", "Al", "Al", "Al", "Al", "Al", "Al", "Pt", "Pt", "Pt", "Pt", "Pt", "Pt", "Pt", "Pt", "Zr", "Zr", "Zr", "Pt", "Pt", "Pt", "Pt", "Zr", "Pt", "Pt", "Pt", "Pt", "Pt", "Pt", "Pt", "Pt", "Pt", "Pt", "Pt", "Pt", "Zr", "Zr", "Zr", "Zr", "Pt", "Pt", "Pt", "Pt", "Pt", "Pt", "Pt", "Pt", "Pt", "Pt", "Pt", "Pt", "Zr", "Zr", "Zr", "Zr"], "cartesian_positions_angstrom": [[-1.418, 3.382, -16.098], [-2.457, 8.236, -16.098], [-10.149, 12.11, -16.141], [-5.333, 11.119, -16.14], [0.499, 5.318, -16.077], [-4.374, 6.3, -16.082], [-7.262, 9.186, -16.079], [-8.219, 14.045, -16.074], [-7.742, 11.615, -14.789], [-9.675, 9.68, -14.744], [-0.862, 0.956, -14.702], [-3.01, 10.666, -14.704], [-0.005, 7.743, -14.651], [-1.941, 5.809, -14.536], [1.038, 2.889, -14.518], [-4.909, 8.73, -14.521], [-1.542, 3.379, -13.265], [-2.336, 8.242, -13.266], [0.602, 5.227, -13.238], [-4.479, 6.393, -13.242], [-5.603, 11.244, -13.172], [-9.873, 11.981, -13.162], [-7.308, 9.061, -12.933], [-8.169, 14.166, -12.934], [-3.043, 10.573, -12.199], [-0.851, 1.041, -12.198], [-5.805, 13.545, -12.14], [-3.868, 3.877, -11.961], [-7.737, 11.608, -11.772], [-0.294, 3.991, -11.329], [-3.58, 7.62, -11.33], [-7.78, 13.617, -10.489], [-7.699, 9.596, -10.487], [-3.814, 5.619, -10.167], [-0.06, 5.997, -10.17], [-0.044, 1.97, -10.18], [-3.826, 9.64, -10.175], [-9.674, 9.673, -9.069], [-9.644, 13.523, -8.954], [-5.835, 9.695, -8.951], [-1.935, 5.805, -8.77], [-5.758, 5.771, -8.822], [1.888, 5.839, -8.826], [-9.637, 11.573, -7.612], [-5.84, 11.646, -7.61], [1.944, 3.84, -7.551], [-5.813, 7.771, -7.549], [-1.918, 3.864, -7.437], [-1.95, 7.744, -7.435], [-3.893, 11.612, -6.182], [-7.738, 11.608, -6.173], [-3.868, 3.87, -6.115], [-3.901, 7.746, -6.13], [0.024, -0.003, -6.182], [0.033, 3.862, -6.13], [-7.738, 9.673, -4.788], [-7.738, 13.542, -4.788], [-3.869, 5.804, -4.788], [-3.869, 9.673, -4.788], [0.0, 1.935, -4.788], [0.0, 5.804, -4.788], [-1.935, 9.673, -3.42], [-5.804, 9.673, -3.42], [1.935, 5.804, -3.42], [-1.935, 5.804, -3.42], [-5.804, 13.542, -3.42], [-9.673, 13.542, -3.42], [-5.804, 7.738, -2.052], [-5.804, 11.608, -2.052], [-1.935, 3.869, -2.052], [-1.935, 7.738, -2.052], [-9.673, 11.608, -2.052], [1.935, 3.869, -2.052], [-3.869, 3.869, -0.684], [-3.869, 7.738, -0.684], [0.0, 0.0, -0.684], [0.0, 3.869, -0.684], [-7.738, 7.738, -0.684], [-7.738, 11.608, -0.684], [-3.869, 5.804, 0.684], [-3.869, 9.673, 0.684], [0.0, 1.935, 0.684], [0.0, 5.804, 0.684], [-7.738, 9.673, 0.684], [-7.738, 13.542, 0.684], [1.935, 5.804, 2.052], [-1.935, 5.804, 2.052], [-5.804, 13.542, 2.052], [1.935, 1.935, 2.052], [-5.804, 5.804, 2.052], [-5.804, 9.673, 2.052], [-1.935, 3.869, 3.42], [-1.935, 7.738, 3.42], [-9.673, 11.608, 3.42], [1.935, 3.869, 3.42], [-5.804, 7.738, 3.42], [-5.804, 11.608, 3.42], [0.0, 0.0, 4.788], [0.0, 3.869, 4.788], [-7.738, 7.738, 4.788], [-7.738, 11.608, 4.788], [-3.869, 3.869, 4.788], [-3.869, 7.738, 4.788], [0.052, 1.91, 6.225], [0.05, 5.814, 6.166], [-7.788, 9.662, 6.166], [-7.792, 13.567, 6.224], [-3.864, 5.798, 6.099], [-3.874, 9.677, 6.098], [-1.935, 9.669, 7.427], [-1.934, 5.85, 7.441], [-5.803, 9.629, 7.442], [-9.719, 9.734, 7.586], [1.98, 5.743, 7.589], [-9.674, 13.544, 7.756], [-1.925, 3.915, 8.781], [-5.814, 11.563, 8.783], [-5.627, 7.692, 8.798], [-2.117, 7.779, 8.806], [-9.568, 11.56, 9.109], [1.828, 3.918, 9.114], [-3.948, 4.178, 9.895], [-3.791, 11.314, 9.9], [0.002, 0.005, 10.322], [-3.879, 7.735, 10.564], [-0.91, 4.699, 10.767], [-6.817, 10.779, 10.773], [1.424, 4.164, 11.52], [-9.157, 11.318, 11.516], [-0.37, 2.144, 11.704], [-7.366, 13.338, 11.702], [-1.324, 7.106, 11.776], [-6.409, 8.378, 11.781], [-3.36, 5.394, 11.84], [-4.375, 10.092, 11.843], [-8.818, 8.874, 12.946], [1.078, 6.612, 12.948], [-5.799, 5.808, 13.076], [1.938, 1.936, 13.223], [-3.863, 7.742, 13.185], [-0.957, 4.748, 13.278], [-6.776, 10.734, 13.285], [0.003, 0.002, 13.318], [-9.178, 11.127, 14.607], [1.446, 4.355, 14.606], [-1.44, 7.249, 14.609], [-6.289, 8.231, 14.612], [-3.374, 5.289, 14.648], [-4.356, 10.191, 14.652], [-0.487, 2.42, 14.688], [-7.245, 13.061, 14.694], [-2.91, 2.882, 16.019], [-5.8, 5.806, 16.012], [-8.691, 8.73, 16.021], [0.002, 0.003, 16.11], [-0.987, 4.834, 16.106], [-3.867, 7.741, 15.984], [-6.746, 10.647, 16.11], [1.937, 1.937, 16.037], [1.449, 4.338, 17.494], [-1.457, 7.255, 17.464], [-4.337, 10.167, 17.502], [-7.252, 13.075, 17.53], [-0.48, 2.407, 17.531], [-3.394, 5.316, 17.502], [-6.274, 8.227, 17.468], [-9.182, 11.145, 17.497], [-0.985, 4.829, 18.977], [-3.867, 7.742, 18.89], [-6.75, 10.655, 18.98], [1.936, 1.938, 18.991], [-2.907, 2.88, 18.886], [-5.801, 5.806, 18.911], [-8.699, 8.732, 18.887], [0.001, 0.002, 19.002]]}, "structure_relaxed_in_r2scan": {"lattice_angstrom": [[3.869, 3.869, 0.0], [-11.608, 11.608, 0.0], [3.872, -3.873, 36.403]], "species": ["Pt", "Pt", "Pt", "Pt", "Pt", "Pt", "Pt", "Pt", "Zr", "Pt", "Pt", "Pt", "Pt", "Zr", "Zr", "Zr", "Pt", "Pt", "Pt", "Pt", "Pt", "Pt", "Pt", "Pt", "Al", "Al", "Al", "Al", "Al", "Al", "Al", "P", "P", "P", "P", "P", "P", "Al", "Al", "Al", "Al", "Al", "Al", "P", "P", "P", "P", "P", "P", "Al", "Al", "Al", "Al", "Al", "Al", "P", "P", "P", "P", "P", "P", "Al", "Al", "Al", "Al", "Al", "Al", "P", "P", "P", "P", "P", "P", "Al", "Al", "Al", "Al", "Al", "Al", "P", "P", "P", "P", "P", "P", "Al", "Al", "Al", "Al", "Al", "Al", "P", "P", "P", "P", "P", "P", "Al", "Al", "Al", "Al", "Al", "Al", "P", "P", "P", "P", "P", "P", "Al", "Al", "Al", "Al", "Al", "Al", "P", "P", "P", "P", "P", "P", "Al", "Al", "Al", "Al", "Al", "Al", "Pt", "Pt", "Pt", "Pt", "Pt", "Pt", "Pt", "Pt", "Zr", "Zr", "Zr", "Pt", "Pt", "Pt", "Pt", "Zr", "Pt", "Pt", "Pt", "Pt", "Pt", "Pt", "Pt", "Pt", "Pt", "Pt", "Pt", "Pt", "Zr", "Zr", "Zr", "Zr", "Pt", "Pt", "Pt", "Pt", "Pt", "Pt", "Pt", "Pt", "Pt", "Pt", "Pt", "Pt", "Zr", "Zr", "Zr", "Zr"], "cartesian_positions_angstrom": [[-1.414, 3.387, -16.1], [-2.457, 8.234, -16.1], [-10.151, 12.092, -16.117], [-5.327, 11.136, -16.119], [0.505, 5.319, -16.103], [-4.376, 6.302, -16.104], [-7.266, 9.204, -16.044], [-8.212, 14.024, -16.043], [-7.739, 11.613, -14.721], [-9.674, 9.679, -14.721], [-0.874, 0.974, -14.693], [-2.996, 10.647, -14.693], [-0.001, 7.745, -14.672], [-1.936, 5.81, -14.568], [1.01, 2.915, -14.54], [-4.88, 8.705, -14.54], [-1.552, 3.41, -13.273], [-2.318, 8.209, -13.274], [0.608, 5.246, -13.274], [-4.479, 6.374, -13.275], [-5.604, 11.25, -13.129], [-9.87, 11.975, -13.126], [-7.269, 9.036, -12.979], [-8.207, 14.189, -12.982], [-3.019, 10.519, -12.198], [-0.856, 1.096, -12.198], [-5.803, 13.546, -12.149], [-3.869, 3.875, -11.917], [-7.736, 11.61, -11.728], [-0.254, 4.015, -11.348], [-3.613, 7.598, -11.347], [-7.768, 13.634, -10.509], [-7.706, 9.586, -10.507], [-3.807, 5.616, -10.14], [-0.059, 5.998, -10.142], [-0.041, 1.988, -10.175], [-3.826, 9.625, -10.173], [-9.672, 9.675, -9.076], [-9.639, 13.528, -8.959], [-5.835, 9.69, -8.959], [-1.932, 5.806, -8.75], [-5.757, 5.764, -8.82], [1.891, 5.847, -8.821], [-9.634, 11.575, -7.615], [-5.841, 11.644, -7.616], [1.953, 3.84, -7.552], [-5.822, 7.77, -7.55], [-1.91, 3.865, -7.423], [-1.956, 7.746, -7.422], [-3.896, 11.61, -6.188], [-7.737, 11.608, -6.18], [-3.868, 3.87, -6.118], [-3.91, 7.746, -6.134], [0.028, -0.002, -6.189], [0.043, 3.862, -6.134], [-7.738, 9.673, -4.788], [-7.738, 13.542, -4.788], [-3.869, 5.804, -4.788], [-3.869, 9.673, -4.788], [0.0, 1.935, -4.788], [0.0, 5.804, -4.788], [-1.935, 9.673, -3.42], [-5.804, 9.673, -3.42], [1.935, 5.804, -3.42], [-1.935, 5.804, -3.42], [-5.804, 13.542, -3.42], [-9.673, 13.542, -3.42], [-5.804, 7.738, -2.052], [-5.804, 11.608, -2.052], [-1.935, 3.869, -2.052], [-1.935, 7.738, -2.052], [-9.673, 11.608, -2.052], [1.935, 3.869, -2.052], [-3.869, 3.869, -0.684], [-3.869, 7.738, -0.684], [0.0, 0.0, -0.684], [0.0, 3.869, -0.684], [-7.738, 7.738, -0.684], [-7.738, 11.608, -0.684], [-3.869, 5.804, 0.684], [-3.869, 9.673, 0.684], [0.0, 1.935, 0.684], [0.0, 5.804, 0.684], [-7.738, 9.673, 0.684], [-7.738, 13.542, 0.684], [1.935, 5.804, 2.052], [-1.935, 5.804, 2.052], [-5.804, 13.542, 2.052], [1.935, 1.935, 2.052], [-5.804, 5.804, 2.052], [-5.804, 9.673, 2.052], [-1.935, 3.869, 3.42], [-1.935, 7.738, 3.42], [-9.673, 11.608, 3.42], [1.935, 3.869, 3.42], [-5.804, 7.738, 3.42], [-5.804, 11.608, 3.42], [0.0, 0.0, 4.788], [0.0, 3.869, 4.788], [-7.738, 7.738, 4.788], [-7.738, 11.608, 4.788], [-3.869, 3.869, 4.788], [-3.869, 7.738, 4.788], [0.061, 1.908, 6.229], [0.058, 5.81, 6.164], [-7.797, 9.667, 6.164], [-7.797, 13.569, 6.229], [-3.863, 5.797, 6.095], [-3.875, 9.68, 6.095], [-1.935, 9.674, 7.423], [-1.93, 5.85, 7.435], [-5.808, 9.628, 7.435], [-9.724, 9.746, 7.599], [1.987, 5.733, 7.598], [-9.672, 13.544, 7.784], [-1.923, 3.915, 8.769], [-5.814, 11.564, 8.769], [-5.628, 7.7, 8.791], [-2.109, 7.779, 8.793], [-9.548, 11.564, 9.149], [1.81, 3.917, 9.149], [-3.939, 4.156, 9.901], [-3.797, 11.327, 9.902], [0.001, 0.003, 10.308], [-3.87, 7.742, 10.53], [-0.932, 4.702, 10.761], [-6.802, 10.779, 10.762], [1.443, 4.209, 11.582], [-9.178, 11.272, 11.582], [-0.353, 2.183, 11.694], [-7.382, 13.298, 11.693], [-1.318, 7.102, 11.786], [-6.416, 8.378, 11.787], [-3.38, 5.413, 11.84], [-4.356, 10.068, 11.841], [-8.808, 8.84, 12.961], [1.072, 6.642, 12.961], [-5.802, 5.806, 13.091], [1.936, 1.937, 13.193], [-3.868, 7.741, 13.195], [-0.975, 4.77, 13.265], [-6.76, 10.711, 13.267], [0.002, 0.002, 13.26], [-9.19, 11.125, 14.574], [1.454, 4.357, 14.574], [-1.446, 7.255, 14.617], [-6.289, 8.227, 14.618], [-3.384, 5.294, 14.647], [-4.35, 10.189, 14.647], [-0.478, 2.429, 14.661], [-7.257, 13.053, 14.661], [-2.906, 2.888, 15.988], [-5.802, 5.806, 16.002], [-8.698, 8.724, 15.988], [0.002, 0.003, 16.063], [-0.978, 4.836, 16.072], [-3.868, 7.741, 15.986], [-6.757, 10.646, 16.072], [1.936, 1.937, 16.0], [1.448, 4.346, 17.458], [-1.451, 7.253, 17.451], [-4.348, 10.167, 17.484], [-7.25, 13.066, 17.481], [-0.485, 2.416, 17.48], [-3.387, 5.315, 17.483], [-6.284, 8.229, 17.452], [-9.183, 11.136, 17.458], [-0.991, 4.836, 18.943], [-3.868, 7.741, 18.876], [-6.744, 10.646, 18.944], [1.936, 1.937, 18.936], [-2.91, 2.888, 18.857], [-5.802, 5.806, 18.872], [-8.693, 8.725, 18.858], [0.002, 0.003, 18.936]]}}], "notes_on_the_results": {"notes": ["in 1 of its 3 cells the two crystals have mixed, so the interface isn't abrupt: the barrier there is that of the mixed layer found, and not of the contact's own crystal and face, and the interface energy includes the heat of that reaction, as far as this thin cell and short search let it go", "the search could add or remove atoms at the chemical potentials given, as if from a reservoir, and the interface energy includes what that gained; had the two crystals been their only source, with pure elements left over, the same cells would give 1.81 J/m², or less if those elements reacted in turn"]}, "run_times": ["structure search with the learned potential PET-MAD, 4 runs (126 to 189 atoms): 562 to 1,071 s each on 16 vCPUs (AMD EPYC).", "r²SCAN relaxation in our DFT code, 3 runs (126 to 189 atoms): 109 to 204 s each on 16 vCPUs (AMD EPYC).", "r²SCAN single point in our DFT code (189 atoms): 540 s on 16 vCPUs (AMD EPYC).", "r²SCAN single point in our DFT code, 2 runs (126 to 175 atoms): 153 to 346 s each on 16 vCPUs (AMD EPYC)."]}